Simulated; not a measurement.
{"formula": "CaSc2O4", "space_group": "Cmcm", "property": "point defect", "of": {"defect": "interstitial H"}, "method": {"name": "DD-RSH-CAM supercell at one k-point, with the atoms held where r²SCAN left them after a search in PBEsol, and corrected for its size", "program": "VASP 6.6.1, with our DFT code for the band gap and the permittivities, and pydefect 0.10.1 for the correction", "known_error": "Hydrogen's levels were 0.13 eV from measured ones on average in eight semiconductors, though in wide gaps it came out deep where a shallow state is also seen."}, "notes": ["Charges from +1 to −1 were calculated, in a supercell of 98 atoms whose images lie 10.3 Å apart. There, at one mean-value k-point, away from Γ, VASP relaxed eleven defect structures with PBEsol, and then, with r²SCAN, the best at each charge that the defect held. A relaxation stops, often at its first step in the second functional, once it is predicted to gain under 4 meV more in the first or 8 meV in the second, and that gain is counted. One that runs out of steps may have up to 50 meV left. The size correction (after Kumagai and Oba) uses a static permittivity of 18 to 23 by axis.", "Only its likeliest places were calculated, so a lower one may have been missed. Only the nearest neighbours are listed, so longer bonds may be left out.", "In our tests on nine oxides of Zn, Cd or main-group metals, DD-RSH-CAM's gap was always wider than the measured one, by 0.7 eV on average. So this gap may be too wide, and levels may lie nearer one edge or both than is given.", "The remaining notes are on the crystal's structure and ground state.", "The gap in r²SCAN is typically 20 to 30% too narrow, by our tests."], "values": {"host_band_gap_eV": 5.91, "stable_charges": [1, -1], "transition_levels": [{"charges": "+1/-1", "above_valence_band_eV": 5.23, "below_conduction_band_eV": 0.68}]}, "structure": {"cell": {"a": 3.111, "b": 10.277, "c": 10.363}, "sites": [["Ca", "4c", 0, 0.1121, 0.25], ["Sc", "8f", 0, 0.3663, 0.0724], ["O", "4a", 0, 0, 0], ["O", "4c", 0, 0.4505, 0.25], ["O", "8f", 0, 0.2657, 0.61]], "relaxed_in": "r²SCAN", "starting_structure": "a calculated one from the Alexandria database"}, "ground_state": {"method": "r²SCAN", "program": "our DFT code", "energy_above_hull_meV_per_atom": 16, "magnetic_order": "none"}, "notes_on_the_results": {"notes": ["VASP then ran DD-RSH-CAM on two of the defect's structures and on the perfect cell, with the atoms held. Those are the states that were stable in r²SCAN or might become so, and the hybrid hasn't tested any other charge. The valence-band top is the perfect cell's highest level, moved by r²SCAN's step from its k-point to the true top, and the gap of 5.9 eV is DD-RSH-CAM's by our DFT code. DD-RSH-CAM's share of exact exchange falls from 100% at short range to 24% at long range, which is the inverse of the crystal's electronic permittivity, and is half way between at 0.3 Å.", "As the Fermi level rises through the gap, the defect's charge goes from +1 to −1. (+1/−1) lies 5.23 eV above the valence-band top and 0.68 eV below the conduction-band bottom. It takes more than one electron at once (negative U), and there the charge 0 lies 0.65 eV higher by a hydrogen-like estimate.", "Counting from the valence-band top, the study from r²SCAN's energies, in HSE06's gap of 4.5 eV, has (+1/−1) at 4.13 eV. That puts (+1/−1) 0.36 eV below HSE06's conduction-band bottom.", "At a charge of +1, it has 1 O at 1.00 Å. At a charge of −1, it has 2 Sc at 1.82 Å, 1 Ca at 1.90 Å and 1 O at 2.02 Å.", "The remaining notes are on the crystal's structure and ground state.", "The crystal lies 16 meV per atom above another structure of this formula, a measured one (COD 1528585) in space group Pnma."]}, "run_times": {"this_property": ["Our DFT code, r²SCAN DFPT permittivity and Born charges with their ground state (14 atoms, 80 k-points, further k-points of its own for the field's response): 12 s on 16 vCPUs (AMD EPYC).", "Our DFT code, RPA@r²SCAN dielectric matrix at one q-point with its ground state (14 atoms, 5 k-points, 691 empty bands, 150 eV screening cutoff): 11 s on 16 vCPUs (AMD EPYC).", "Our DFT code, DD-RSH-CAM single point (14 atoms, 48 k-points): 46 s on 16 vCPUs (AMD EPYC).", "Our DFT code, r²SCAN single point (14 atoms, 80 k-points): 13 s on 4 vCPUs (AMD EPYC).", "Our DFT code, HSE06 single point (14 atoms, 48 k-points): 42 s on 16 vCPUs (AMD EPYC).", "Our DFT code, r²SCAN single point with band energies (14 atoms, 108 k-points, bands at 4 k-points): 12 s on 4 vCPUs (AMD EPYC).", "Our DFT code, r²SCAN DFPT Γ-point phonons, permittivity and Born charges with their ground state (14 atoms, 80 k-points, further k-points of its own for the field's response): 26 s on 16 vCPUs (AMD EPYC).", "pydefect, finite-size charge corrections, 15 runs: 2 to 3 s each on 4 vCPUs (AMD EPYC), summing to 36 s.", "Its runs, timed or not, include those on the perfect crystal, and the semilocal search for the defect's structures."]}}